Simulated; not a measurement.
{"formula": "Sr2Pd3Sn5", "space_group": "Ibam", "property": "plasma frequency and Fermi velocity", "method": {"name": "r²SCAN", "program": "The DFT code and BoltzTraP2 26.3.1", "known_error": "In our tests on 28 metals, its plasma frequencies missed the measured ones by 13% in the median and were mostly too high, most of all in the magnets Fe and FeSn, at 1.7 and 2.6 times the measured."}, "notes": ["BoltzTraP2 interpolated the bands from 4508 irreducible k-points. The sums over the Fermi surface are at 300 K, without spin–orbit coupling. The plasma frequency is Drude's, unscreened. All electrons are taken to have one mean free path λ, which isn't calculated. Correlations that make electrons heavier are left out."], "values": {"plasma_frequency_eV": 3.5, "rms_fermi_velocity_1e5_m_per_s": 5.7, "resistivity_times_mean_free_path_1e-16_ohm_m2": 24.1, "lowest_plasma_frequency_eV": 3.25, "highest_plasma_frequency_eV": 3.65, "resistivity_times_mean_free_path_along_best_axis_1e-16_ohm_m2": 22.5, "resistivity_times_mean_free_path_along_worst_axis_1e-16_ohm_m2": 27.4}, "structure": {"cell": {"a": 11.272, "b": 13.003, "c": 6.601}, "sites": [["Sr", "8j", 0.2355, 0.3615, 0], ["Pd", "4a", 0, 0, 0.25], ["Pd", "8j", 0.1133, 0.6343, 0], ["Sn", "4b", 0.5, 0, 0.25], ["Sn", "8g", 0, 0.2335, 0.25], ["Sn", "8j", 0.1563, 0.0961, 0]], "relaxed_in": "r²SCAN", "starting_structure": "a calculated one from the Open Quantum Materials Database"}, "ground_state": {"method": "r²SCAN", "program": "dft", "energy_above_hull_meV_per_atom": 0, "magnetic_order": "none"}, "notes_on_the_results": {"notes": ["The plasma frequency is 3.65 eV along b, 3.59 along c and 3.25 along a, with a root mean square of 3.50. On their own k-mesh, these sums have 0.35 states per eV and atom at the Fermi level.", "The resistivity times λ is 22.5 × 10⁻¹⁶ Ω m² along b, 22.9 along c and 27.4 along a, with a harmonic mean of 24.1."]}, "run_times": {"this_property": ["r²SCAN single point with band energies, 17 runs (20 atoms, 96 k-points): from 19 s (bands at 31 k-points) to 1.9 min (bands at 752 k-points) on 16 vCPUs, summing to 17 min.", "BoltzTraP2, band interpolation and Boltzmann transport, 5 runs (20 atoms, 7 bands): from 2 s (31 irreducible k-points) to 11 s (1,408 irreducible k-points) on 4 vCPUs (Intel Xeon), summing to 25 s.", "BoltzTraP2, band interpolation and Boltzmann transport (20 atoms, 7 bands, 4,508 irreducible k-points): 50 s on 32 vCPUs (Intel Xeon).", "Together these used 5.0 vCPU-hours."]}}